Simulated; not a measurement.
{"formula": "Ca2(CN2)F2", "space_group": "P-3m1", "property": "Seebeck coefficient against doping and temperature", "of": {"carriers": "electrons"}, "method": {"name": "Boltzmann equation at a constant relaxation time, on r²SCAN's bands with spin–orbit coupling", "program": "The DFT code and BoltzTraP2 26.3.1", "known_error": "In our only tests with gaps over 1 eV in r²SCAN, on three oxides and TiCoSb, whose gaps reach 2.2 eV, it fell short of all 14 measured coefficients, typically by a third. Our checks add no k-points between the lines that a note describes, so a value can occasionally be off by several times what they show, above all where many bands cross near an edge, as in a supercell."}, "notes": ["Each mass is that of one parabolic band with as many electrons and the same conductivity or Seebeck coefficient.", "The values without an axis are for grains of all orientations side by side.", "While one sign of carrier conducts, the coefficient depends on how the relaxation time changes with energy, and not on its length. The second set of values has scattering in proportion to the density of states, which in doped crystals missed measurements by more, nearly always falling short, and sometimes had the wrong sign.", "The highest power factor is sought among the dopings of 10¹⁷ to 10²¹ per cm³ that give the coefficient the carriers' own sign, and leave the Fermi level within 0.5 eV of the gap.", "Doping only moves the Fermi level in the static crystal's bands, which is crude at 10²¹ per cm³. Phonon drag and polarons are left out, and whether the crystal can be so doped or so heated isn't calculated.", "The remaining notes are on the crystal's structure and ground state.", "The gap in r²SCAN is typically 20 to 30% too narrow, by our tests."], "values": {"net_doping_per_cm3": [1e+18, 1e+19, 1e+20, 1e+21], "seebeck_coefficient_microvolt_per_K": {"300 K": [-449, -255, -96, -19], "600 K": [-544, -347, -166, -38], "900 K": [-598, -400, -211, -56]}, "seebeck_coefficient_with_scattering_by_density_of_states_microvolt_per_K": {"300 K": [-400, -208, -58, -16], "600 K": [-488, -292, -116, -31], "900 K": [-544, -348, -164, -43]}, "seebeck_coefficient_by_axis_microvolt_per_K": {"a": {"300 K": [-451, -258, -99, -20], "600 K": [-549, -353, -171, -40], "900 K": [-605, -407, -217, -59]}, "c": {"300 K": [-438, -244, -77, 12], "600 K": [-511, -314, -123, 21], "900 K": [-547, -349, -152, 18]}}, "conductivity_over_relaxation_time_1e18_per_ohm_m_s": {"300 K": [0.042, 0.42, 4.0, 31], "600 K": [0.04, 0.4, 3.8, 30], "900 K": [0.038, 0.38, 3.6, 30]}, "conductivity_over_relaxation_time_by_axis_1e18_per_ohm_m_s": {"a": {"300 K": [0.053, 0.53, 5.2, 45], "600 K": [0.051, 0.51, 5.0, 44], "900 K": [0.05, 0.5, 4.9, 43]}, "c": {"300 K": [0.021, 0.21, 1.7, 2.7], "600 K": [0.017, 0.17, 1.4, 2.7], "900 K": [0.013, 0.13, 1.1, 2.6]}}, "fermi_level_above_the_conduction_band_bottom_eV": {"300 K": [-0.07, 0.0, 0.1, 0.44], "600 K": [-0.2, -0.07, 0.08, 0.43], "900 K": [-0.35, -0.16, 0.04, 0.43]}, "conductivity_mass_in_electron_masses": {"300 K": [0.67, 0.67, 0.7, 0.92], "600 K": [0.71, 0.71, 0.74, 0.93], "900 K": [0.75, 0.75, 0.77, 0.95]}, "seebeck_mass_in_electron_masses": {"300 K": [0.71, 0.71, 0.74, 0.64], "600 K": [0.74, 0.74, 0.76, 0.64], "900 K": [0.75, 0.75, 0.76, 0.64]}, "highest_power_factor_over_relaxation_time_1e10_W_per_m_K2_s": {"300 K": 3.8, "600 K": 11, "900 K": 18}, "doping_at_that_power_factor_per_cm3": {"300 K": 6e+19, "600 K": 2e+20, "900 K": 2e+20}, "seebeck_coefficient_at_that_power_factor_microvolt_per_K": {"300 K": -129, "600 K": -132, "900 K": -151}, "gap_of_these_bands_eV": 4.53}, "structure": {"cell": {"a": 3.751, "c": 8.11}, "sites": [["Ca", "2d", "1/3", "2/3", 0.3005], ["C", "1a", 0, 0, 0], ["N", "2c", 0, 0, 0.1514], ["F", "2d", "1/3", "2/3", 0.5953]], "relaxed_in": "r²SCAN", "starting_structure": "a calculated one, made by putting other elements into a structure from the Materials Project or the Crystallography Open Database and relaxing it with the learned potential PET-OMat"}, "ground_state": {"method": "r²SCAN", "program": "dft", "energy_above_hull_meV_per_atom": 11, "magnetic_order": "none"}, "notes_on_the_results": {"notes": ["The bands have a gap of 4.53 eV, against a gap of 4.54 eV without spin–orbit coupling.", "Within 0.3 eV of their bottom, the conduction bands have minima at Γ (one valley).", "The sums count the calculated bands' states within 1.2 eV of the band edges, with BoltzTraP2's limit on the Fermi function's argument (fd._FD_XMAX) set to 60. For the second set, our script finds the mean squared velocity at each energy in bins of 0.005 meV, on up to eight randomly shifted k-meshes.", "BoltzTraP2 interpolated the bands from 563 k-points that symmetry leaves distinct, and misses further points near the edges by about 1 meV. The crystal's lattice planes lie up to 8.1 Å apart, so each k-point near a band edge was put on a line of 16 across the zone, at right angles to those planes. As a check, the sums were repeated with lines of half as many, and with a Fourier series that is smoother from one line to the next, each time with other random shifts. That changes the given tables of Seebeck coefficients and conductivities by 1% or less, with a coefficient's size taken as at least 86 μV/K and at most 500."]}, "run_times": {"this_property": ["r²SCAN+SOC single point with band energies, 2 runs (7 atoms, 108 k-points): 7 s (bands at 54 k-points) and 10 s (bands at 51 k-points) on 16 vCPUs (Intel Xeon).", "r²SCAN+SOC single point with band energies (7 atoms, 108 k-points, bands at 12 k-points): 11 s on 4 vCPUs (Intel Xeon).", "r²SCAN+SOC single point with band energies, 2 runs (7 atoms, 108 k-points, bands at 238 k-points): 44 to 75 s each on 4 vCPUs (Intel Xeon).", "BoltzTraP2, band interpolation and Boltzmann transport, 3 runs (7 atoms, 3 bands): from 13 s (287 irreducible k-points) to 19 s (563 irreducible k-points) on 4 vCPUs (AMD EPYC), summing to 45 s.", "BoltzTraP2, band interpolation and search for valleys (7 atoms, 3 bands, 93 irreducible k-points): 4 s on 4 vCPUs (AMD EPYC).", "Together these used 16 vCPU-minutes."]}}